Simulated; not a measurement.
{"formula": "Ba3LaYS6", "space_group": "R-3c", "property": "relaxed structure and formation energy", "method": {"name": "r²SCAN+rVV10", "program": "dft", "known_error": "On compounds with a large volume per atom in our tests, it missed measured formation enthalpies by 0.06 eV per atom and volumes by 1.7% on average. Its competing phases and elements may have used any of our builds. Put on one zero, their energies agreed within 0.13 meV per atom in nine of ten, but about one magnetic run in fifty ended in another state."}, "notes": ["A learned potential took the relaxation's first steps, and DFT finished it. No distortion of lower symmetry was looked for, except any that an order of spins or orbitals brings, so the crystal may be unstable against one.", "The hull is built from a list of measured and predicted phases of these elements, in the same method. Most of those were relaxed by a learned potential and then loosely by DFT, which in a few left the potential's cell as it was.", "In our tests the cohesive energies of 22 transition metals missed by 0.4 eV per atom on average, and a compound carries its elements' errors in proportion.", "The formation energy is relative to bcc Ba, double hcp La, hcp Y (ferromagnetic in r²SCAN+rVV10, unlike the real metal; the moments lower that metal by about 40 meV per Y atom) and orthorhombic S₈.", "Our list of phases has no other structure of this formula, so none was compared.", "The gap in r²SCAN+rVV10 is typically 20 to 30% too narrow, by our tests."], "structure": {"cell": {"a": 12.216, "c": 14.467}, "sites": [["Ba", "18e", 0.3756, 0, 0.25], ["La", "6a", 0, 0, 0.25], ["Y", "6b", 0, 0, 0], ["S", "36f", 0.0242, 0.1864, 0.3855]], "relaxed_in": "r²SCAN+rVV10", "before_relaxation": {"source": "a guess, made by putting other elements into another crystal's structure, and relaxing or resizing it with learned potentials", "space_group": "R-3c", "cell": {"a": 12.31, "c": 14.476}, "sites": [["Ba", "18e", 0.3748, 0, 0.25], ["La", "6a", 0, 0, 0.25], ["Y", "6b", 0, 0, 0], ["S", "36f", 0.0247, 0.1859, 0.3853]]}}, "values": {"formation_energy_eV_per_atom": -2.502, "energy_above_hull_meV_per_atom": 0, "cohesive_energy_eV_per_atom": 5.57, "band_gap_eV": 2.56, "gap_is_direct": false, "least_direct_gap_eV": 2.59, "density_g_per_cm3": 4.43, "volume_Å3_per_atom": 28.33, "magnetic_order": "none", "dimensions_of_bonding": 3, "is_polar": false, "nearest_neighbours_Å": {"Y–S": 2.71, "La–S": 2.91, "Ba–S": 3.16}, "neighbours": {"Ba": "8 S at 3.16 to 3.37 Å", "La": "6 S at 2.91 Å [LaS₆ trigonal prism]", "Y": "6 S at 2.71 Å [YS₆ octahedron, angles 87 to 93°]", "S": "1 Y at 2.71 Å, 1 La at 2.91 Å and 4 Ba at 3.16 to 3.37 Å"}, "shortest_distances_of_other_pairs_Å": {"La–Y": 3.62}, "lowest_mixture_of_other_formulas": [{"formula": "BaS", "space_group": "Fm-3m", "share_of_atoms": 0.364, "formation_energy_eV_per_atom": -2.448, "structure_is_from": "the Materials Project"}, {"formula": "BaLa2S4", "space_group": "I-42d", "share_of_atoms": 0.318, "formation_energy_eV_per_atom": -2.524, "structure_is_from": "the Materials Project"}, {"formula": "BaY2S4", "space_group": "Pnma", "share_of_atoms": 0.318, "formation_energy_eV_per_atom": -2.511, "structure_is_from": "the Materials Project"}], "energy_above_that_mixture_meV_per_atom": -9}, "notes_on_the_results": {"notes": ["Through its 8 S, Ba shares faces with 4 Ba and 2 Y, edges with 4 Ba and 3 La, and corners with 4 Ba, 2 La and 2 Y. Through its 6 S, La shares faces with 2 Y, edges with 9 Ba, and corners with 6 Ba. Through its 6 S, Y shares faces with 6 Ba and 2 La, and corners with 6 Ba.", "The relaxed crystal is itself among the listed phases, one built by analogy with a form of Ba₃SmInS₆.", "No moments survive from a start with parallel spins.", "The band gap is indirect, from Γ to a point near k = (0.33, 0.33, 0). The least direct gap lies at a point near k = (0.28, 0.28, 0). Here k is in the reciprocal axes of the conventional cell."]}, "run_times": {"relaxation_and_ground_state": ["The learned potential PET-MAD, first guess at the structure, which DFT may not use (22 atoms): 9 s on 4 vCPUs (AMD EPYC).", "r²SCAN+rVV10 single point, 2 runs (22 atoms): 12 s (80 k-points) and 13 s (3×3×3 k-mesh, spin-polarised) on 16 vCPUs (AMD EPYC).", "r²SCAN+rVV10 relaxation (22 atoms, 3×3×3 k-mesh, 5 steps): 13 s on 16 vCPUs (AMD EPYC).", "r²SCAN+rVV10 single point with band energies, 2 runs (22 atoms, 3×3×3 k-mesh): 10 s (bands at 15 k-points) and 11 s (bands at 27 k-points) on 16 vCPUs (AMD EPYC).", "Together these used 16 vCPU-minutes."]}}